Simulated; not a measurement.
{"formula": "CH3NdO7S", "space_group": "P4_1", "property": "relaxed structure and formation energy", "method": {"name": "r²SCAN+rVV10", "program": "our DFT code", "known_error": "On molecular and organic crystals with hydrogen in our tests, none with a Hubbard U, it put 14 formation energies 0.1 eV per atom below their measured enthalpies, and made volumes 5% too small, on average. Its competing phases and elements may have used one too. Put on one zero, their energies agreed within 0.13 meV per atom in nine of ten, but about one magnetic run in fifty ended in another state."}, "notes": ["The hull is built from a list of measured and predicted phases of these elements, in the same method. Most of those were relaxed by a learned potential and then loosely by DFT, which in a few left the potential's cell as it was.", "The formation energy leaves out zero-point energy, which matters with so much hydrogen.", "The groups are judged by their atoms' distances, and leave out bonds to metals.", "A label such as H1 counts that element's sites, in the structure's order.", "Our list of phases has no other structure of this formula, so none was compared.", "Nd is calculated as trivalent, with its 4f electrons held in the core, so their moment and levels are left out. Its PAW file is pslibrary's, regenerated with an added f projector that was set by agreement with VASP.", "Holding 4f in the core leaves false steps in formation energy from one lanthanide to the next. In our tests against measurement, and relative to La₂O₃, the sesquioxides in plain r²SCAN are bound too weakly by 0.4 eV for each Pr, 0.25 for Nd and 0.1 for Sm, and too strongly by up to 0.1 for Tb to Er and 0.2 for Tm. Gd's and Lu's, with 4f in the valence, are 0.15 and 0.2 too weak on that scale. The steps are smaller in alloys. The energy above the hull mostly cancels these steps. A frozen 4f shell overstates the lanthanides' contraction. In our r²SCAN tests against measured cells, insulators' volumes were typically 2% too large with Pr or Nd and 1 to 2% too small with Dy to Tm, against 0.5% too large with Y, La or Lu.", "The gap in r²SCAN+rVV10 is usually too narrow, but the 4f levels that are left out, above all Pr's and Tb's, can really lie inside a wide gap, and make the real one narrower still."], "structure": {"cell": {"a": 6.878, "c": 11.582}, "sites": [["Nd", "4a", 0.1104, 0.3564, 0], ["H", "4a", 0.008, 0.8398, 0.0435], ["H", "4a", 0.1701, 0.5954, 0.226], ["H", "4a", 0.3731, 0.5363, 0.1799], ["C", "4a", 0.0953, 0.8473, 0.9644], ["S", "4a", 0.2541, 0.3851, 0.6895], ["O", "4a", 0.0124, 0.8536, 0.6765], ["O", "4a", 0.1321, 0.3332, 0.7895], ["O", "4a", 0.1337, 0.4644, 0.5964], ["O", "4a", 0.1401, 0.6936, 0.9124], ["O", "4a", 0.2088, 0.6479, 0.3966], ["O", "4a", 0.2393, 0.5627, 0.1554], ["O", "4a", 0.3989, 0.5355, 0.7238]], "relaxed_in": "r²SCAN+rVV10", "before_relaxation": {"source": "a measured one from the Crystallography Open Database", "space_group": "P4_1", "cell": {"a": 6.971, "c": 11.692}, "sites": [["Nd", "4a", 0.1158, 0.3707, 0], ["H", "4a", 0.029, 0.859, 0.0272], ["H", "4a", 0.183, 0.606, 0.2072], ["H", "4a", 0.368, 0.543, 0.1731], ["C", "4a", 0.1164, 0.8656, 0.9637], ["S", "4a", 0.2317, 0.3866, 0.6925], ["O", "4a", 0.028, 0.835, 0.6722], ["O", "4a", 0.108, 0.3687, 0.7938], ["O", "4a", 0.1142, 0.435, 0.5934], ["O", "4a", 0.1578, 0.7116, 0.9154], ["O", "4a", 0.2049, 0.6723, 0.4191], ["O", "4a", 0.256, 0.5727, 0.1556], ["O", "4a", 0.3753, 0.5404, 0.7124]]}}, "values": {"formation_energy_eV_per_atom": -1.815, "energy_above_hull_meV_per_atom": 34, "band_gap_eV": 5.06, "gap_is_direct": false, "least_direct_gap_eV": 5.09, "density_g_per_cm3": 3.68, "volume_Å3_per_atom": 10.54, "magnetic_order_without_4f_moments": "none", "covalent_groups_of_non_metals_per_formula_unit": {"CHO2": 1, "H2O": 1, "SO4": 1}, "dimensions_of_bonding": 3, "is_polar": true, "nearest_neighbours_Å": {"H–O": 0.97, "H–C": 1.1, "C–O": 1.26, "S–O": 1.46, "Nd–O": 2.36}, "neighbours": {"Nd": "9 O at 2.36 to 2.75 Å [1 more O at 3.45 Å]", "H1": "1 C at 1.10 Å", "H2": "1 O at 0.97 Å, facing 1 O at 2.03 Å (O–H···O 143°)", "H3": "1 O at 0.98 Å, facing 1 O at 1.72 Å (O–H···O 174°)", "C": "1 H at 1.10 Å and 2 O at 1.26 and 1.27 Å (O–C–O 121°)", "S": "4 O (1 at 1.46, 2 at 1.47 and 1 at 1.49 Å)", "O1 and O4": "1 C at 1.26 to 1.27 Å and 2 Nd at 2.53 to 2.75 Å", "O2, O3, O5 and O7": "1 S at 1.46 to 1.49 Å and 1 Nd at 2.36 to 2.50 Å", "O6": "2 H at 0.97 and 0.98 Å (105° apart) and 1 Nd at 2.46 Å"}, "shortest_distances_of_other_pairs_Å": {"Nd–C": 3.08}, "lowest_mixture_of_other_formulas": [{"formula": "Nd2(SO4)3·8H2O", "space_group": "C2/c", "share_of_atoms": 0.591, "formation_energy_eV_per_atom": -1.618, "structure_is_from": "the Materials Project"}, {"formula": "Nd2(CO3)3", "space_group": "I2_13", "share_of_atoms": 0.299, "formation_energy_eV_per_atom": -2.448, "structure_is_by_analogy": true}, {"formula": "Nd2(SO4)3", "space_group": "C2/c", "share_of_atoms": 0.045, "formation_energy_eV_per_atom": -2.354, "structure_is_from": "the Materials Project"}, {"formula": "CO2", "space_group": "Pa-3", "share_of_atoms": 0.038, "formation_energy_eV_per_atom": -1.384, "structure_is_from": "the Materials Project"}, {"formula": "S", "share_of_atoms": 0.026}], "energy_above_that_mixture_meV_per_atom": 34}, "measured": ["Measured at an unlisted temperature: a = 6.971 Å and c = 11.692 Å (Ju et al., Inorganic Chemistry, 2012; COD 4331357). The relaxed volume is 3.6% smaller. In the measured cell, the relaxed fractional coordinates put the farthest atom 0.34 Å from its measured place.", "Measured: volume 10.94 Å³/atom (296 K, diffraction)."], "notes_on_the_results": {"notes": ["DFT reaches this structure both by itself and after a learned potential has taken the relaxation's first steps. No distortion of lower symmetry was looked for, except any that an order of spins or orbitals brings, so the crystal may be unstable against one.", "Through its 9 O, Nd shares corners with 4 Nd and 4 S. Through its 4 O, S shares corners with 4 Nd. That count leaves out C.", "The formation energy is relative to double hcp Nd, H₂ molecules, graphite, orthorhombic S₈ and O₂ molecules.", "The relaxed crystal is itself among the listed phases, one from the Materials Project, and the Materials Project or the COD lists a sample in its space group.", "No moments survive from a start with parallel spins.", "The band gap is indirect, from M to Γ. The least direct gap lies at M."]}, "run_times": {"relaxation_and_ground_state": ["The learned potential PET-OMat, first guess at the structure, which DFT may not use (52 atoms): 14 s on 4 vCPUs (AMD EPYC).", "Our DFT code, r²SCAN+rVV10 single point, 3 runs (52 atoms): from 18 s (16 k-points, spin-polarised) to 21 s (72 k-points) on 16 vCPUs (AMD EPYC), summing to 58 s.", "Our DFT code, r²SCAN+rVV10 relaxation, 2 runs (52 atoms, 12 steps): 36 s (18 k-points) and 44 s (16 k-points) on 16 vCPUs (AMD EPYC).", "Our DFT code, r²SCAN+rVV10 single point with band energies, 3 runs (52 atoms, 16 k-points): from 26 s (bands at 20 k-points) to 36 s (bands at 40 k-points) on 16 vCPUs (AMD EPYC), summing to 88 s.", "Together these used 61 vCPU-minutes."]}}